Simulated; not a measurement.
{"formula": "Sc3Ir4Ga", "space_group": "Pmmm", "property": "plasma frequency and Fermi velocity", "method": {"name": "r²SCAN", "program": "The DFT code and BoltzTraP2 26.3.1", "known_error": "In our tests on 28 metals, its plasma frequencies missed the measured ones by 13% in the median and were mostly too high, most of all in the magnets Fe and FeSn, at 1.7 and 2.6 times the measured."}, "notes": ["The sums over the Fermi surface are at 300 K, without spin–orbit coupling. The plasma frequency is Drude's, unscreened. All electrons are taken to have one mean free path λ, which isn't calculated. Correlations that make electrons heavier are left out."], "caution": "Some of these results are doubtful; see the notes after them.", "values": {"plasma_frequency_eV": 1.7, "rms_fermi_velocity_1e5_m_per_s": 3.97, "resistivity_times_mean_free_path_1e-16_ohm_m2": 78.5, "lowest_plasma_frequency_eV": 1.36, "highest_plasma_frequency_eV": 2.2, "resistivity_times_mean_free_path_along_best_axis_1e-16_ohm_m2": 44.6, "resistivity_times_mean_free_path_along_worst_axis_1e-16_ohm_m2": 128}, "structure": {"cell": {"a": 3.222, "b": 4.429, "c": 8.858}, "sites": [["Sc", "1a", 0, 0, 0], ["Sc", "2r", 0, 0.5, 0.2573], ["Ir", "1f", 0.5, 0.5, 0], ["Ir", "1h", 0.5, 0.5, 0.5], ["Ir", "2s", 0.5, 0, 0.2595], ["Ga", "1c", 0, 0, 0.5]], "relaxed_in": "r²SCAN", "starting_structure": "a calculated one from the Alexandria database"}, "ground_state": {"method": "r²SCAN", "program": "dft", "energy_above_hull_meV_per_atom": 26, "magnetic_order": "none"}, "notes_on_the_results": {"notes": ["The plasma frequency is 2.20 eV along a, 1.40 along b and 1.36 along c, with a root mean square of 1.70. On their own k-mesh, these sums have 0.11 states per eV and atom at the Fermi level.", "The resistivity times λ is 44.6 × 10⁻¹⁶ Ω m² along a, 126 along b and 128 along c, with a harmonic mean of 78.5.", "These figures aren't quite converged: between the two densest k-meshes that were used, the lowest, the middle and the highest plasma frequency differ by 0.00, 0.02 and 0.20 eV, and their root mean square by 5%.", "A check of the slopes at some points suggests that the interpolation makes the plasma frequency about 4% too low.", "The remaining notes are on the crystal's structure and ground state.", "Another structure of this formula, one built by analogy with a form of Sc₃Rh₄Ga, in space group R-3m, lies 11 meV per atom below the crystal."]}, "run_times": {"this_property": ["r²SCAN single point with band energies (8 atoms, 378 k-points, bands at 115 k-points): 19 s on 4 vCPUs (AMD EPYC).", "r²SCAN single point with band energies, 23 runs (8 atoms, 378 k-points): from 7 s (bands at 288 k-points) to 32 s (bands at 1,349 k-points) on 16 vCPUs (AMD EPYC), summing to 7.7 min.", "BoltzTraP2, band interpolation and Boltzmann transport, 4 runs (8 atoms): from 7 s (7 bands, 115 irreducible k-points) to 26 s (9 bands, 1,815 irreducible k-points) on 4 vCPUs (AMD EPYC), summing to 54 s.", "BoltzTraP2, band interpolation and Boltzmann transport, 2 runs (8 atoms, 9 bands): 77 s (4,960 irreducible k-points) and 13 min (13,486 irreducible k-points) on 32 vCPUs.", "Together these used 9.7 vCPU-hours."]}}